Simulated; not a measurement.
{"formula": "EuCdP2O7", "space_group": "P-1", "property": "relaxed structure and formation energy", "method": {"name": "r²SCAN", "program": "dft", "known_error": "On oxides and halides in our tests, it missed measured formation enthalpies by 0.07 eV per atom and volumes by 1% on average. Its competing phases and elements may have used any of our builds. Put on one zero, their energies agreed within 0.13 meV per atom in nine of ten, but about one magnetic run in fifty ended in another state."}, "notes": ["A learned potential took the relaxation's first steps, and DFT finished it. No distortion of lower symmetry was looked for, except any that an order of spins or orbitals brings, so the crystal may be unstable against one.", "The hull is built from a list of measured and predicted phases of these elements, in the same method. Most of those were relaxed by a learned potential and then loosely by DFT, which in a few left the potential's cell as it was.", "The states at the Fermi level are averaged over about 0.1 eV.", "A label such as P1 counts that element's sites, in the structure's order.", "Our list of phases has no other structure of this formula, so none was compared.", "r²SCAN can make the volume of a compound of divalent Eu 5% too small.", "r²SCAN can choose the wrong magnetic order in a metal."], "caution": "Some of these results are doubtful; see the notes after them.", "structure": {"cell": {"a": 6.816, "b": 6.714, "c": 6.806, "alpha": 66.01, "beta": 83.91, "gamma": 88.78}, "sites": [["Eu", "2i", 0.1284, 0.2947, 0.2366], ["Cd", "2i", 0.3507, 0.7278, 0.3978], ["P", "2i", 0.1407, 0.2275, 0.7341], ["P", "2i", 0.362, 0.8208, 0.8668], ["O", "2i", 0.0191, 0.8475, 0.365], ["O", "2i", 0.0636, 0.3517, 0.8652], ["O", "2i", 0.2394, 0.0175, 0.9007], ["O", "2i", 0.2508, 0.7582, 0.7181], ["O", "2i", 0.3054, 0.351, 0.5514], ["O", "2i", 0.3627, 0.6468, 0.0952], ["O", "2i", 0.4328, 0.0844, 0.2373]], "relaxed_in": "r²SCAN", "before_relaxation": {"source": "a guess, made by putting other elements into another crystal's structure, and relaxing or resizing it with learned potentials", "space_group": "P-1", "cell": {"a": 6.792, "b": 6.805, "c": 6.826, "alpha": 65.68, "beta": 84.15, "gamma": 88.18}, "sites": [["Eu", "2i", 0.1322, 0.3068, 0.2357], ["Cd", "2i", 0.3524, 0.7332, 0.3952], ["P", "2i", 0.1436, 0.237, 0.7324], ["P", "2i", 0.3598, 0.8245, 0.8636], ["O", "2i", 0.0173, 0.8214, 0.3758], ["O", "2i", 0.0693, 0.3521, 0.8707], ["O", "2i", 0.2388, 0.0222, 0.8922], ["O", "2i", 0.249, 0.7631, 0.7152], ["O", "2i", 0.3091, 0.3607, 0.5541], ["O", "2i", 0.3572, 0.6528, 0.0925], ["O", "2i", 0.4333, 0.0887, 0.2362]]}}, "values": {"formation_energy_eV_per_atom": -2.556, "energy_above_hull_meV_per_atom": 1, "cohesive_energy_eV_per_atom": 5.27, "band_gap_eV": 0.0, "states_at_fermi_level_per_eV_per_atom": 0.19, "unenhanced_sommerfeld_coefficient_mJ_per_K2_per_mol_of_atoms": 0.45, "density_g_per_cm3": 5.15, "volume_Å3_per_atom": 12.86, "magnetic_order": "ferromagnetic", "kind_of_order_is_decided_in_this_method": false, "net_moment_μB_per_formula_unit": 6.96, "dimensions_of_bonding": 3, "is_polar": false, "nearest_neighbours_Å": {"P–O": 1.5, "Cd–O": 2.24, "Eu–O": 2.48}, "neighbours": {"Eu": "8 O at 2.48 to 2.86 Å [1 more O at 3.51 Å]", "Cd": "6 O at 2.24 to 2.42 Å [CdO₆ octahedron, angles 75 to 102°]", "P1 and P2": "4 O at 1.50 to 1.63 Å", "O1": "1 P at 1.53 Å, 1 Cd at 2.39 Å and 2 Eu at 2.58 and 2.86 Å", "O2": "1 P at 1.50 Å and 2 Eu at 2.48 and 2.56 Å", "O3": "2 P at 1.60 and 1.63 Å (132° apart)", "O4, O6 and O7": "1 P at 1.52 Å, 1 Cd at 2.24 to 2.33 Å and 1 Eu at 2.48 to 2.65 Å", "O5": "1 P at 1.55 Å, 2 Cd at 2.32 and 2.42 Å and 1 Eu at 2.72 Å"}, "shortest_distances_of_other_pairs_Å": {"Cd–Cd": 3.51, "Eu–Cd": 3.83, "Eu–Eu": 3.85}, "lowest_mixture_of_other_formulas": [{"formula": "Eu2P3O10", "space_group": "Cm", "share_of_atoms": 0.42, "formation_energy_eV_per_atom": -2.863, "structure_is_by_analogy": true}, {"formula": "Cd2P2O7", "space_group": "P-1", "share_of_atoms": 0.385, "formation_energy_eV_per_atom": -2.128, "structure_is_from": "the Materials Project"}, {"formula": "Eu5(PO4)4", "space_group": "P-1", "share_of_atoms": 0.175, "formation_energy_eV_per_atom": -3.07, "structure_is_by_analogy": true}, {"formula": "Cd", "share_of_atoms": 0.021}], "energy_above_that_mixture_meV_per_atom": 1}, "notes_on_the_results": {"notes": ["Through its 8 O, Eu shares edges with 2 Eu, 3 Cd and 1 P, and corners with 1 Cd and 6 P. Through its 6 O, Cd shares edges with 3 Eu and 1 Cd, and corners with 1 Eu and 6 P. Through its 4 O, P1 shares an edge with 1 Eu, and corners with 3 Eu, 3 Cd and 1 P (P–O–P 132°). Through its 4 O, P2 shares corners with 3 Eu, 3 Cd and 1 P (P–O–P 132°).", "The formation energy is relative to distorted bcc Eu (antiferromagnetic in r²SCAN), hcp Cd, black P (measured enthalpies usually start from red P or else from white P, which lies higher) and O₂ molecules.", "Going by its formulas, the lowest mixture of competing phases holds more trivalent Eu than the crystal does. r²SCAN binds that ion too weakly, and so puts the crystal too low against that mixture.", "The magnetic order is undecided, since the lowest states are too close to rank with confidence.", "It has no gap, as the valence and conduction bands overlap, by at least 0.22 eV. r²SCAN puts europium's filled 4f states too high, which often closes a gap, and then makes its magnetic order unreliable. In that functional the crystal's electrons nearly fill whole bands, so the real one may well be a semiconductor."]}, "run_times": {"relaxation_and_ground_state": ["The learned potential PET-OMat, first guess at the structure, which DFT may not use (22 atoms): 10 s on 4 vCPUs (AMD EPYC).", "r²SCAN single point, 26 runs (spin-polarised): from 6 s (22 atoms, 36 k-points) to 79 s (44 atoms, 60 k-points, light settings) on 16 vCPUs, summing to 17 min.", "r²SCAN relaxation (22 atoms, 150 k-points, spin-polarised, 7 steps): 36 s on 16 vCPUs (AMD EPYC).", "r²SCAN single point with band energies (22 atoms, 336 k-points, bands at 454 k-points, spin-polarised): 3.2 min on 16 vCPUs (Intel Xeon).", "Together these used 5.7 vCPU-hours."]}}